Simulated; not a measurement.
{"formula": "K2Cu2NpSe4", "space_group": "C2/m", "property": "effective masses", "method": {"name": "r²SCAN+rVV10 without spin–orbit coupling or phonons, as the bare bands' conductivity masses, averaged over each edge's carriers at 300 K", "program": "The DFT code and BoltzTraP2 26.3.1", "known_error": "We have no test on magnets or on bands as narrow as its electrons', whose masses depend strongly on the functional, and whose real carriers often hop as small polarons."}, "notes": ["A carrier's mass is the harmonic mean over directions.", "The distance to the next band is the least at one k-point, among the states within 0.1 eV of the edge.", "The moments are held in their order, which a real crystal may have lost at 300 K. Another order, even of nearly the same energy, can halve or double a heavy mass.", "Values are capped at 50 mₑ. A heavier mass is only rough, and the interpolation's noise can make it far too light.", "In reality an actinide's 5f bands are much changed by spin–orbit coupling and by correlation, which are left out, so the figures for any edge that is made of them are only a rough guide.", "The remaining notes are on the crystal's structure and ground state.", "A partly filled 5f shell has several states in r²SCAN, and a calculation can end in one that is up to 0.1 eV per atom above the lowest, with another gap and another ranking of the magnetic orders.", "The ground state's moments on neptunium are the spins alone, without the orbital moments that spin–orbit coupling brings. The real moments on neptunium, and their order, may be quite different, or they may vanish.", "r²SCAN puts the filled 5f levels of neptunium too high and the empty ones too low, so the real gap may be much wider than r²SCAN's.", "r²SCAN+rVV10 can choose the wrong magnetic order, or give one to a crystal that really has none."], "caution": "Some of these results are doubtful; see the notes after them.", "structure": {"cell": {"a": 14.753, "b": 4.066, "c": 7.793, "beta": 109.86}, "sites": [["K", "4i", 0.1354, 0, 0.5627], ["Cu", "4i", 0.3174, 0, 0.0113], ["Np", "2a", 0, 0, 0], ["Se", "4i", 0.2011, 0, 0.1812], ["Se", "4i", 0.4788, 0, 0.2396]], "relaxed_in": "r²SCAN+rVV10", "starting_structure": "a calculated one from the Alexandria database"}, "values": {"electron_mass_mₑ": 7.9, "electron_masses_by_direction_mₑ": {"along b": 2.9, "at 2° from a": 33, "at 2° from the normal to the ab plane": "over 50"}, "electron_density_of_states_mass_mₑ": 8.0, "effective_density_of_conduction_states_at_300_K_per_cm3": 5.7e+20, "distance_to_the_next_conduction_band_of_its_spin_eV": 0.0, "hole_mass_mₑ": 1.0, "hole_masses_by_direction_mₑ": {"along b": 0.36, "along a": 5.9, "normal to the ab plane": "over 50"}, "hole_density_of_states_mass_mₑ": 2.8, "effective_density_of_valence_states_at_300_K_per_cm3": 1.2e+20, "distance_to_the_next_valence_band_of_its_spin_eV": 0.03}, "ground_state": {"method": "r²SCAN+rVV10", "program": "dft", "energy_above_hull_meV_per_atom": 0, "magnetic_order": "antiferromagnetic", "kind_of_order_is_decided_in_this_method": false}, "notes_on_the_results": {"notes": ["Electrons: 2.88 mₑ along b, 32.9 at 2° from a and 220 at 2° from the normal to the ab plane, with a harmonic mean of 7.86. Their density-of-states mass, with all bands and valleys, is 7.99 mₑ. At the edge's own wavevector, the next band of its spin lies 0.12 eV higher. Among the states within 0.1 eV of the edge, that vertical distance falls to zero.", "Holes: 0.36 mₑ along b, 5.91 along a and 160 normal to the ab plane, with a harmonic mean of 1.02. Their density-of-states mass, with all bands and valleys, is 2.80 mₑ. At the edge's own wavevector, the next band of its spin lies 0.13 eV lower. Among the states within 0.1 eV of the edge, that vertical distance falls to about 0.03 eV.", "The gap of these bands, 0.44 eV, is well under HSE06's, 1.22, so their edges may be other states than the real ones, or have other shapes.", "The magnetic cell is twice as large as the crystal's primitive cell. That folds the bands, so the next band can be the same one, brought from another wavevector.", "The remaining notes are on the crystal's structure and ground state.", "The magnetic order is undecided, since the lowest states are too close to rank with confidence.", "The gap depends on the order: in r²SCAN+rVV10 and on the same k-points, another state, with a net moment of 3.0 μB per formula unit, has a gap that is 0.10 eV narrower."]}, "run_times": {"this_property": ["r²SCAN+rVV10 single point with band energies, 6 runs (18 atoms, 100 k-points, spin-polarised): from 2.7 min (bands at 1 k-point) to 12 min (bands at 320 k-points) on 16 vCPUs (Intel Xeon), summing to 33 min.", "BoltzTraP2, band interpolation and Boltzmann transport (18 atoms, 10 bands, 498 irreducible k-points): 6 s on 4 vCPUs (Intel Xeon).", "Together these used 8.8 vCPU-hours."]}}